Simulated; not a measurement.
{"formula": "ZrTiO4", "space_group": "P1", "property": "Pockels effect", "method": {"name": "r²SCAN perturbation theory for χ⁽²⁾, the Raman tensors, the Born charges and the vibrations at Γ, in a clamped cell at 0 K and at low optical frequency", "program": "The DFT code, with our own scripts for combining those by Veithen, Gonze and Ghosez's formula", "known_error": "In our tests on ten bulk crystals with gaps over 1.5 eV in r²SCAN, a main entry was typically 16% from the measured one and 0.6 to 1.3 times it, but three or four times off against films of AlN and GaN, and other entries were rougher."}, "notes": ["r is in Voigt's notation, with x along a and y in the plane of a and b. Symmetry gives the entries that aren't listed, and all change sign in the inverted crystal.", "Each largest value is over all polarisations of the light and directions of the field. The field's sense, which isn't given, is the one that makes r positive, and its parts' signs follow that.", "A field E changes the refractive index n by −n³rE/2.", "The electrons' and the ions' parts are given for the six largest entries only.", "The remaining notes are on the crystal's structure and ground state.", "In a wide-gap oxide of Ti, V, Nb, Ta, Mo or W, the gap in r²SCAN is typically 0 to 15% below the measured edge of absorption, by our tests."], "structure": {"cell": {"a": 4.911, "b": 5.388, "c": 10.003, "alpha": 94.71, "beta": 92.35, "gamma": 91.24}, "sites": [["Zr", "1a", 0, 0, 0], ["Zr", "1a", 0.0195, 0.0175, 0.5007], ["Zr", "1a", 0.4355, 0.5023, 0.0041], ["Zr", "1a", 0.9476, 0.5771, 0.7197], ["Ti", "1a", 0.4733, 0.4774, 0.4781], ["Ti", "1a", 0.4937, 0.1166, 0.7422], ["Ti", "1a", 0.521, 0.0763, 0.2339], ["Ti", "1a", 0.9761, 0.5894, 0.2366], ["O", "1a", 0.1769, 0.6933, 0.8917], ["O", "1a", 0.177, 0.332, 0.1395], ["O", "1a", 0.2146, 0.665, 0.3951], ["O", "1a", 0.2295, 0.8802, 0.6532], ["O", "1a", 0.237, 0.3634, 0.6153], ["O", "1a", 0.2344, 0.1975, 0.8783], ["O", "1a", 0.2722, 0.8297, 0.145], ["O", "1a", 0.3112, 0.1639, 0.3842], ["O", "1a", 0.6568, 0.1758, 0.0735], ["O", "1a", 0.6657, 0.4201, 0.8334], ["O", "1a", 0.7102, 0.411, 0.3192], ["O", "1a", 0.7238, 0.2316, 0.594], ["O", "1a", 0.7392, 0.7099, 0.556], ["O", "1a", 0.7397, 0.9183, 0.8191], ["O", "1a", 0.7855, 0.6845, 0.081], ["O", "1a", 0.7993, 0.9164, 0.3145]], "relaxed_in": "r²SCAN", "starting_structure": "a calculated one from the Alexandria database"}, "values": {"largest_r_pm_per_V": 4.0, "largest_n3r_pm_per_V": 47.0, "largest_n3r_over_the_permittivity_along_the_field_pm_per_V": 1.9, "of_the_largest_r": {"light_polarised": "at θ = 78° from z and φ = 92° from x", "field": "at θ = 51° from z and φ = 83° from x", "electrons_part_pm_per_V": 0.44, "ions_part_pm_per_V": 3.55, "clamped_permittivity_along_the_field": 26.4}, "of_the_largest_n3r_over_the_permittivity": {"light_polarised": "at θ = 78° from z and φ = 97° from x", "field": "at θ = 70° from z and φ = 91° from x", "refractive_index": 2.273, "r_pm_per_V": 3.79, "electrons_part_pm_per_V": 0.43, "ions_part_pm_per_V": 3.36, "clamped_permittivity_along_the_field": 23.4}, "r_pm_per_V": {"r22": -3.0, "r23": -2.27, "r33": 2.15, "r43": -1.07, "r53": -1.0, "r32": -0.87, "r31": -0.84, "r13": -0.64, "r61": -0.62, "r12": -0.61, "r41": -0.46, "r62": 0.46, "r42": -0.39, "r52": 0.25, "r51": 0.24, "r21": -0.22, "r63": -0.12, "r11": -0.01}, "electrons_parts_pm_per_V": {"r22": -0.26, "r23": -0.23, "r33": 0.62, "r43": -0.23, "r53": -0.08, "r32": -0.22}, "ions_parts_pm_per_V": {"r22": -2.73, "r23": -2.05, "r33": 1.53, "r43": -0.84, "r53": -0.92, "r32": -0.66}, "refractive_indices_for_light_polarised": {"at θ = 86° from z and φ = 95° from x": 2.272, "at θ = 23° from z and φ = −164° from x": 2.387, "at θ = 67° from z and φ = 3° from x": 2.42}}, "ground_state": {"method": "r²SCAN", "program": "dft", "energy_above_hull_meV_per_atom": 21, "magnetic_order": "none"}, "notes_on_the_results": {"notes": ["The electrons' response keeps r²SCAN's own gap, which is about 3.2 eV on its k-mesh, though a mesh can miss the band edges. The cell is clamped, as above its acoustic resonances, so the part that a piezoelectric strain adds is left out.", "The product n³r is largest for about the same light and field as r.", "The remaining notes are on the crystal's structure and ground state.", "Another structure of this formula, one from Alexandria in space group P2/c, lies 17 meV per atom below the crystal."]}, "run_times": {"this_property": ["r²SCAN DFPT Raman tensors and χ⁽²⁾ with their ground state (24 atoms, 24 k-points, 32-point k-mesh for the density and further k-points of its own for the field's response): 2.6 min on 16 vCPUs (AMD EPYC).", "r²SCAN DFPT Γ-point phonons, permittivity and Born charges with their ground state (24 atoms, 40 k-points, further k-points of its own for the field's response): 90 s on 16 vCPUs (AMD EPYC).", "Together these used 66 vCPU-minutes."]}}